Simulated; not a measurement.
{"title": "PH₃(g) + H* → PH₂* + H₂(g), at a surface Ge atom on H-covered Ge(110)", "sort": "exchange with a surface group", "process": "epitaxy on Ge from the vapour, or its doping, pretreatment or contamination", "equation": "PH₃(g) + H* → PH₂* + H₂(g)", "surface": "H-covered Ge(110): unreconstructed. Each dangling bond bears H. The site is a surface Ge atom. In the equation, * marks a group on the surface.", "molecules": ["phosphine"], "series": [{"series": "exchange with a surface group, as the crystal changes (reaction: PH₃(g) + H* → PH₂* + H₂(g); face: (110); cover of the other sites: H)", "what_changes": "the crystal", "here": "Ge, at a surface Ge atom"}, {"series": "exchange with a surface group, as the reaction changes (crystal: Ge; face: (110); cover of the other sites: H; at a surface Ge atom)", "what_changes": "the reaction", "here": "PH₃(g) + H* → PH₂* + H₂(g)"}, {"series": "exchange with a surface group, as the face changes (reaction: PH₃(g) + H* → PH₂* + H₂(g); crystal: Ge; cover of the other sites: H; at a surface Ge atom)", "what_changes": "the face", "here": "(110)"}], "method": {"slab": "The slab has 5 atomic layers, and was built at the bulk's r²SCAN+rVV10 lattice constants. Its lowest layer is held, as is the underside's ending of H. The top's reconstruction and cover were chosen, and weren't tested against others. For this record DFT relaxed all but the 24 held atoms of the slab's 84 (Ge₆₀H₂₄), in a periodic cell of 12.00 by 11.31 Å at 90° (1.36 nm²) that is 27.5 Å high.", "dft": "Plane-wave PAW DFT in our DFT code, with a cutoff of 510 eV (around which the plane waves fade out), a 2×2 mesh of k-points shifted from Γ by 0.5 and 0.5 of a step, Gaussian smearing of 0.02 eV and a dipole correction. Each gas is one molecule in a box, at the same cutoff. Structures were converged on r²SCAN+rVV10's own forces, to 0.03 eV/Å unless a doubt says otherwise, by our optimiser, in which a learned potential only chooses the next point. Each energy is then a single point with a search for lower electronic states, magnetic ones included. The values in HSE06-D3(BJ), rev-vdW-DF2, RPBE and ωB97M-V are such single points on r²SCAN+rVV10's structures, and not those methods' own minima or saddles. RPBE has no dispersion term, so can put a state that dispersion binds, as it does a large adsorbed molecule, far too high.", "search": "Paths were searched with the potential PET-MAD (PET-MAD-S 1.6, learned from r²SCAN without spin), with D3(BJ) added. From 1 choice of reacting atoms it relaxed 112 poses with the bonds half made, tried to climb from 19 of them to saddles, and drove the bonds from 10 other starts, and found 23 paths, repeats included. 3 of the lowest paths were then tried in DFT. The record gives one that runs downhill from the gas if there is one, and otherwise the lowest, preferring those without side reactions. Each saddle has a negative curvature in DFT, and was followed down on both sides. A lower path, or another reaction altogether, may exist. Any barrier between the gas and the path's start wasn't searched for in DFT.", "clusters": "A value “on a cluster” is the slab's in ωB97M-V, plus the named method's less ωB97M-V's on H13Ge4P, which is cut from each structure around the reacting atoms, with H on its 7 cut bonds. A gas is its own cluster. Those runs are our DFT code's, all-electron and scalar-relativistic, with the functionals in x2c-TZVPPall with added diffuse functions, and with no counterpoise correction. CCSD(T) is on restricted Hartree–Fock orbitals, with a frozen core and frozen natural orbitals, in x2c-TZVPPall, and MP2 adds the step to x2c-QZVPPall with diffuse functions, without extrapolating. Whatever the cluster leaves out, such as most of a molecule's binding by dispersion, stays the hybrid's. As a test of the cut, the change from r²SCAN+rVV10 to ωB97M-V in the barrier differs by 0.05 eV between cluster and slab, or 2% of that value.", "zero_point_terms": "They are harmonic, from the vibrations of 11 atoms at and around the reacting bonds, with all the others held. Each is for r²SCAN+rVV10's own states, and needn't suit a method whose value is between others.", "warnings": "The optimiser's points go through the program's interface for dynamics, which can warn of a trajectory's energy whenever the search jumps to an unrelated structure. A real change of electronic state at a given structure shows against its single point, and is then listed as a doubt."}, "known_errors": ["This sort of step hasn't been checked against measurements. Where 17 of our saddles' energies from the gas were set against experiments, mostly for small molecules on silicon and metals, r²SCAN+rVV10 was off by 0.38 eV on average (70% of their mean size), and too low in 16. On the same structures the error was 0.30 eV (55%) in rev-vdW-DF2, 0.28 eV (51%) in RPBE.", "In 94 random steps of this kind, a second search with two to four times the tries found a path more than 0.1 eV lower, or one with no barrier, in 6, where barriers averaged 1.0 eV. Six slower ones hadn't ended, and neither search can find a mechanism that wasn't among its routes.", "On our structures, mostly of non-metals, VASP's single points repeated 133 of r²SCAN+rVV10's barriers to 0.008 eV on average (1% of their mean size), and 159 reaction energies to 0.012 eV (1%). A finer k-mesh moved such values by under 0.01 eV on average (under 1%), and by 0.17 eV at most.", "Energies are electronic ones, extrapolated to no smearing, with no zero-point, thermal or entropy terms and no spin–orbit coupling. They hold for this slab and coverage, and the slab's size wasn't varied for this case."], "reacting_bonds": {"site_and_mechanism": "the two bonds swap partners", "bonds_to_form": ["P85–Ge8", "H86–H83"], "bonds_to_break": ["P85–H86", "Ge8–H83"]}, "outcome": "One saddle was found on the path.", "values": [{"quantity": "barrier", "definition": "The energy of the saddle less that of the path's start.", "eV": {"r²SCAN+rVV10": 2.1, "CCSD(T) on a cluster": 2.52, "HSE06-D3(BJ)": 2.13, "rev-vdW-DF2": 1.94, "RPBE": 2.22, "ωB97M-V": 2.56}, "agreement": "The slab's 4 methods with dispersion span 0.62 eV, or 30% of r²SCAN+rVV10's value.", "zero_point_term_to_add_eV": {"r²SCAN+rVV10": -0.08}}, {"quantity": "saddle's energy from the gas", "definition": "The energy of the saddle less that of the reactants apart. It's negative where the saddle lies below the gas's level.", "eV": {"r²SCAN+rVV10": 1.95, "CCSD(T) on a cluster": 2.35, "HSE06-D3(BJ)": 1.92, "rev-vdW-DF2": 1.79, "RPBE": 2.29, "ωB97M-V": 2.38}, "agreement": "The slab's 4 methods with dispersion agree on the sign, and span 0.59 eV, or 30% of r²SCAN+rVV10's value. RPBE, without dispersion, has the same sign as r²SCAN+rVV10.", "zero_point_term_to_add_eV": {"r²SCAN+rVV10": -0.05}}, {"quantity": "reverse barrier", "definition": "The energy of the saddle less that of the path's end.", "eV": {"r²SCAN+rVV10": 2.28, "CCSD(T) on a cluster": 2.67, "HSE06-D3(BJ)": 2.35, "rev-vdW-DF2": 2.16, "RPBE": 2.29, "ωB97M-V": 2.67}, "agreement": "The slab's 4 methods with dispersion span 0.51 eV, or 22% of r²SCAN+rVV10's value.", "zero_point_term_to_add_eV": {"r²SCAN+rVV10": 0.01}}, {"quantity": "largest rise", "definition": "Each method's own largest rise from one state to a later one, between the reactants and the products, among the states that it calculated. In r²SCAN+rVV10 it's from the path's start to the saddle.", "eV": {"r²SCAN+rVV10": 2.1, "CCSD(T) on a cluster": 2.52, "HSE06-D3(BJ)": 2.13, "rev-vdW-DF2": 1.94, "RPBE": 2.29, "ωB97M-V": 2.56}, "agreement": "The slab's 4 methods with dispersion span 0.62 eV, or 30% of r²SCAN+rVV10's value.", "zero_point_term_to_add_eV": {"r²SCAN+rVV10": -0.08}}, {"quantity": "adsorption energy", "definition": "The energy of the path's start less that of the reactants apart. It's negative where the gas binds, before it reacts. Only places near the reacting sites were searched.", "eV": {"r²SCAN+rVV10": -0.15, "CCSD(T) on a cluster": -0.17, "HSE06-D3(BJ)": -0.21, "rev-vdW-DF2": -0.15, "RPBE": 0.07, "ωB97M-V": -0.18}, "agreement": "The slab's 4 methods with dispersion agree on the sign, and span 0.06 eV, or 40% of r²SCAN+rVV10's value. RPBE, without dispersion, has the opposite sign to r²SCAN+rVV10.", "zero_point_term_to_add_eV": {"r²SCAN+rVV10": 0.03}}, {"quantity": "reaction energy", "definition": "The energy of the products apart less that of the reactants apart. It's negative where the step releases energy. The surface after was relaxed from this path's end, and may not be in its lowest form.", "eV": {"r²SCAN+rVV10": -0.3, "CCSD(T) on a cluster": -0.28, "HSE06-D3(BJ)": -0.38, "rev-vdW-DF2": -0.33, "RPBE": -0.01, "ωB97M-V": -0.24}, "agreement": "The slab's 4 methods with dispersion agree on the sign, and span 0.14 eV, or 47% of r²SCAN+rVV10's value.", "zero_point_term_to_add_eV": {"r²SCAN+rVV10": -0.09}}, {"quantity": "reaction energy before anything leaves", "definition": "The energy of the path's end less that of the reactants apart.", "eV": {"r²SCAN+rVV10": -0.33, "CCSD(T) on a cluster": -0.33, "HSE06-D3(BJ)": -0.43, "rev-vdW-DF2": -0.37, "RPBE": 0.0, "ωB97M-V": -0.28}, "agreement": "The slab's 4 methods with dispersion agree on the sign, and span 0.15 eV, or 45% of r²SCAN+rVV10's value.", "zero_point_term_to_add_eV": {"r²SCAN+rVV10": -0.06}}, {"quantity": "desorption energy of what leaves", "definition": "The energy of the products apart less that of the path's end. It includes the surface's relaxation afterwards, and no barrier to it was searched for.", "eV": {"r²SCAN+rVV10": 0.03, "CCSD(T) on a cluster": 0.05, "HSE06-D3(BJ)": 0.05, "rev-vdW-DF2": 0.04, "RPBE": -0.01, "ωB97M-V": 0.05}, "agreement": "The slab's 4 methods with dispersion agree on the sign, and span 0.02 eV.", "zero_point_term_to_add_eV": {"r²SCAN+rVV10": -0.03}}], "rate_constants": {"about": "log₁₀ of rates in s⁻¹ over one saddle at one site, by harmonic transition-state theory. Each takes its method's energies, and r²SCAN+rVV10's quantum vibrations of the atoms that the zero-point terms cover, with those under 50 cm⁻¹ raised to that. The spread is that of the methods with dispersion. It isn't the whole error, since tunnelling, other paths, anharmonic motion and the other atoms' entropy are left out. None is given where a barrier is too low for the theory, or from a molecule that the method binds by under 3kT. They haven't been checked against measurements, and aren't rates of growth or etching.", "tables": [{"of": "From the gas over the saddle. It's for a free site and an ideal gas at 1 Torr, and holds while adsorbed molecules mostly desorb again. None is given where they would mostly fill the site.", "rates": [{"celsius": 300, "log10_per_second": {"r²SCAN+rVV10": -14.0, "CCSD(T) on a cluster": -17.5, "HSE06-D3(BJ)": -13.7, "rev-vdW-DF2": -12.6, "RPBE": -17.0, "ωB97M-V": -17.8}, "spread_in_decades": 5.2}, {"celsius": 400, "log10_per_second": {"r²SCAN+rVV10": -11.4, "CCSD(T) on a cluster": -14.4, "HSE06-D3(BJ)": -11.2, "rev-vdW-DF2": -10.3, "RPBE": -14.0, "ωB97M-V": -14.7}, "spread_in_decades": 4.4}, {"celsius": 500, "log10_per_second": {"r²SCAN+rVV10": -9.5, "CCSD(T) on a cluster": -12.1, "HSE06-D3(BJ)": -9.3, "rev-vdW-DF2": -8.5, "RPBE": -11.7, "ωB97M-V": -12.3}, "spread_in_decades": 3.8}]}, {"of": "From the path's start over the saddle. The molecule can desorb instead, so this doesn't rank gases by how readily they react.", "rates": [{"celsius": 300, "log10_per_second": {"r²SCAN+rVV10": null, "CCSD(T) on a cluster": null, "HSE06-D3(BJ)": -6.6, "rev-vdW-DF2": null, "RPBE": null, "ωB97M-V": -10.4}}, {"celsius": 400, "log10_per_second": {"r²SCAN+rVV10": null, "CCSD(T) on a cluster": null, "HSE06-D3(BJ)": -3.9, "rev-vdW-DF2": null, "RPBE": null, "ωB97M-V": null}}]}]}, "states": {"about": "All of these are r²SCAN+rVV10's, unless a key names another method. An atom's number is its place in the cell, and a bonded neighbour is any atom within about 1.3 times the sum of the covalent radii, which at a saddle can be a mere contact. Energies count from the surface before the step, with any arriving gas far away. An imaginary wavenumber is from DFT's curvature along a direction that the optimiser's model gave, so its size is a lower limit. Stiff vibrations are the harmonic ones above 1300 cm⁻¹, of the atoms around the reacting bonds alone. Bader's charges are left out where their basins were doubtful, and on a slab with covalent bonds between like atoms, where their signs can mislead. Löwdin's are on another scale, and are too positive by the electrons that their orbitals miss, as their mean shows. A slab's gap and edges are those of the whole thin slab at its k-points, surface states and underside included, so they aren't the material's own. Those points omit Γ, so they can overstate even the slab's gap, and serve only to compare states. Where a molecule has no bound empty level, its LUMO is a state of its box. The dipole is the whole cell's, and is positive where its positive end is on top.", "in_order": [{"state": "the surface before the step", "is": "a minimum", "lengths_Å": {"Ge8–H83": 1.54}, "stiff_vibrations_per_cm": [2039, 2039, 2045], "bonded_neighbours_Å": {"Ge8": "H83 1.54, Ge5 2.43, Ge4 2.43, Ge20 2.44", "H83": "Ge8 1.54"}, "loewdin_charges_e": {"Ge8": 0.09, "H83": -0.02, "mean of all atoms": 0.03}, "gap_eV": {"r²SCAN+rVV10": 2.12, "HSE06-D3(BJ)": 2.48}, "band_edges_from_the_vacuum_eV": {"r²SCAN+rVV10": {"highest_filled": -4.96, "lowest_empty": -2.84}, "HSE06-D3(BJ)": {"highest_filled": -5.13, "lowest_empty": -2.65}}, "dipole_e_Å": 0.01}, {"state": "the arriving gas", "is": "a molecule of PH₃", "lengths_Å": {"P85–H86": 1.42}, "stiff_vibrations_per_cm": [2395, 2403, 2405], "bonded_neighbours_Å": {"P85": "H86 1.42, H87 1.42, H88 1.42", "H86": "P85 1.42"}, "loewdin_charges_e": {"P85": 0.06, "H86": 0.04, "mean of all atoms": 0.05}, "homo_lumo_gap_eV": {"r²SCAN+rVV10": 6.77, "HSE06-D3(BJ)": 6.92}}, {"state": "the path's start", "is": "a minimum", "energy_eV": -0.15, "lengths_Å": {"P85–Ge8": 3.97, "H86–H83": 2.78, "P85–H86": 1.42, "Ge8–H83": 1.54}, "stiff_vibrations_per_cm": [2036, 2039, 2046, 2389, 2399, 2403], "bonded_neighbours_Å": {"Ge8": "H83 1.54, Ge4 2.43, Ge5 2.43, Ge20 2.43", "H83": "Ge8 1.54", "P85": "H86 1.42, H88 1.42, H87 1.42", "H86": "P85 1.42"}, "loewdin_charges_e": {"Ge8": 0.09, "H83": -0.04, "P85": 0.06, "H86": 0.04, "mean of all atoms": 0.03}, "gap_eV": {"r²SCAN+rVV10": 2.12, "HSE06-D3(BJ)": 2.48}, "dipole_e_Å": 0.11}, {"state": "the saddle", "is": "a saddle", "energy_eV": 1.95, "lengths_Å": {"P85–Ge8": 2.76, "H86–H83": 0.98, "P85–H86": 1.67, "Ge8–H83": 1.88}, "angles_deg": {"H86–P85–Ge8": 66, "H83–Ge8–P85": 54, "P85–H86–H83": 113, "Ge8–H83–H86": 126}, "imaginary_wavenumber_per_cm": 1137, "stiff_vibrations_per_cm": [1335, 1673, 2031, 2035, 2180, 2386], "bonded_neighbours_Å": {"Ge8": "H83 1.88, Ge4 2.45, Ge5 2.45, Ge20 2.45, P85 2.76", "H83": "H86 0.98, Ge8 1.88", "P85": "H88 1.42, H87 1.45, H86 1.67, Ge8 2.76", "H86": "H83 0.98, P85 1.67"}, "loewdin_charges_e": {"Ge8": 0.12, "H83": -0.05, "P85": 0.04, "H86": 0.08, "mean of all atoms": 0.03}, "gap_eV": {"r²SCAN+rVV10": 1.69, "HSE06-D3(BJ)": 2.09}, "dipole_e_Å": 0.02}, {"state": "the path's end", "is": "a minimum", "energy_eV": -0.33, "lengths_Å": {"P85–Ge8": 2.35, "H86–H83": 0.74, "P85–H86": 4.04, "Ge8–H83": 4.98}, "stiff_vibrations_per_cm": [2036, 2040, 2363, 2374, 4412], "bonded_neighbours_Å": {"Ge8": "P85 2.35, Ge5 2.43, Ge4 2.44, Ge20 2.45", "H83": "H86 0.74", "P85": "H87 1.42, H88 1.42, Ge8 2.35", "H86": "H83 0.74"}, "loewdin_charges_e": {"Ge8": 0.1, "H83": 0.03, "P85": -0.01, "H86": 0.04, "mean of all atoms": 0.03}, "gap_eV": {"r²SCAN+rVV10": 2.11, "HSE06-D3(BJ)": 2.46}, "dipole_e_Å": 0.01}, {"state": "the surface after the step", "is": "a minimum", "lengths_Å": {"P85–Ge8": 2.35}, "stiff_vibrations_per_cm": [2033, 2037, 2362, 2374], "bonded_neighbours_Å": {"Ge8": "P85 2.35, Ge5 2.43, Ge4 2.44, Ge20 2.45", "P85": "H87 1.42, H88 1.42, Ge8 2.35"}, "loewdin_charges_e": {"Ge8": 0.1, "P85": -0.01, "mean of all atoms": 0.03}, "gap_eV": {"r²SCAN+rVV10": 2.1, "HSE06-D3(BJ)": 2.46}, "band_edges_from_the_vacuum_eV": {"r²SCAN+rVV10": {"highest_filled": -4.96, "lowest_empty": -2.85}, "HSE06-D3(BJ)": {"highest_filled": -5.13, "lowest_empty": -2.67}}, "dipole_e_Å": 0.0}, {"state": "the leaving gas", "is": "a molecule of H₂", "lengths_Å": {"H86–H83": 0.74}, "stiff_vibrations_per_cm": [4425], "bonded_neighbours_Å": {"H83": "H86 0.74", "H86": "H83 0.74"}, "loewdin_charges_e": {"H83": 0.04, "H86": 0.04, "mean of all atoms": 0.04}, "homo_lumo_gap_eV": {"r²SCAN+rVV10": 10.91, "HSE06-D3(BJ)": 11.48}}]}, "structures": {"about": "Positions in Å of the reacting groups and the atoms that hold them, with the vacuum along +z. The slab is periodic in its plane, so two bonded atoms may be printed a cell apart. The minima and saddles are r²SCAN+rVV10's.", "the path's start": "Ge4 2.00 4.26 15.19; Ge5 6.00 4.27 15.21; Ge8 4.00 5.65 15.19; Ge20 4.00 7.07 13.21; H83 3.97 6.57 16.42; P85 5.56 5.87 18.82; H86 4.87 7.09 19.00; H87 5.82 5.72 20.21; H88 4.37 5.10 18.88", "the saddle": "Ge4 1.99 4.22 15.18; Ge5 5.98 4.24 15.18; Ge8 3.98 5.65 15.24; Ge20 4.00 7.09 13.26; H83 2.99 6.77 16.38; P85 4.91 6.90 17.52; H86 3.35 7.32 17.11; H87 5.91 7.01 18.57; H88 4.28 5.79 18.14", "the path's end": "Ge4 2.00 4.25 15.18; Ge5 6.00 4.23 15.17; Ge8 4.01 5.62 15.22; Ge20 4.00 7.08 13.25; H83 0.55 4.40 18.58; P85 3.94 6.79 17.25; H86 0.88 4.86 19.05; H87 5.35 6.85 17.38; H88 3.85 5.58 17.99"}, "run_times": ["relaxations with the learned potential PET-MAD and D3(BJ) (84 atoms): 24 s on 8 vCPUs (AMD EPYC).", "search for the step's paths with the learned potential PET-MAD and D3(BJ) (88 atoms): 2,691 s on 16 vCPUs (AMD EPYC).", "r²SCAN+rVV10 relaxation in our DFT code, with the learned potential PET-MAD choosing the steps, 4 runs (84 to 88 atoms): 66 to 145 s each on 16 vCPUs (AMD EPYC).", "r²SCAN+rVV10 single point in our DFT code, with a search for lower electronic states, 7 runs (84 to 88 atoms): 104 to 258 s each on 16 vCPUs (AMD EPYC).", "r²SCAN+rVV10 relaxation of a molecule in our DFT code, with the learned potential PET-MAD choosing the steps, 3 runs (2 to 4 atoms): 12 to 22 s each on 8 vCPUs (AMD EPYC).", "r²SCAN+rVV10 single point of a molecule in our DFT code, with a search for lower electronic states, 2 runs (2 to 4 atoms): 16 to 21 s each on 8 vCPUs (AMD EPYC).", "r²SCAN+rVV10 search for saddles and their ends in our DFT code, with the learned potential PET-MAD choosing the steps (88 atoms): 3,118 s on 16 vCPUs (AMD EPYC).", "rev-vdW-DF2 single point of a molecule in our DFT code, with a search for lower electronic states, 2 runs (2 to 4 atoms): 9 to 15 s each on 8 vCPUs (AMD EPYC).", "RPBE single point of a molecule in our DFT code, with a search for lower electronic states, 2 runs (2 to 4 atoms): 5 to 6 s each on 8 vCPUs (AMD EPYC).", "HSE06-D3(BJ) single point of a molecule in our DFT code, with a search for lower electronic states, 2 runs (2 to 4 atoms): 10 to 16 s each on 8 vCPUs (AMD EPYC, Intel Xeon).", "ωB97M-V single point of a molecule in our DFT code, with a search for lower electronic states, 2 runs (2 to 4 atoms): 26 to 29 s each on 8 vCPUs (AMD EPYC).", "rev-vdW-DF2 single point in our DFT code, with a search for lower electronic states (84 atoms): 66 s on 16 vCPUs (AMD EPYC).", "RPBE single point in our DFT code, with a search for lower electronic states (84 atoms): 137 s on 16 vCPUs (Intel Xeon).", "HSE06-D3(BJ) single point in our DFT code, with a search for lower electronic states (84 atoms): 19 s on one H200.", "ωB97M-V single point in our DFT code, with a search for lower electronic states (84 atoms): 58 s on one H200.", "rev-vdW-DF2 single points on 4 structures in our DFT code, with a search for lower electronic states (88 atoms): 369 s on 16 vCPUs (AMD EPYC).", "RPBE single points on 4 structures in our DFT code, with a search for lower electronic states (88 atoms): 464 s on 16 vCPUs (AMD EPYC).", "HSE06-D3(BJ) single points on 4 structures in our DFT code, with a search for lower electronic states (88 atoms): 79 s on one H200.", "ωB97M-V single points on 4 structures in our DFT code, with a search for lower electronic states (88 atoms): 231 s on one H200.", "r²SCAN+rVV10 force constants by finite differences in our DFT code, 5 runs (84 to 88 atoms): 658 to 1,357 s each on 16 vCPUs (AMD EPYC, Intel Xeon).", "r²SCAN+rVV10 force constants by finite differences in our DFT code, 2 runs (2 to 4 atoms): 21 to 36 s each on 8 vCPUs (AMD EPYC).", "single points of a molecule or a capped cluster in HSE06-D3(BJ), ωB97M-V, r²SCAN+rVV10, in a triple-zeta basis, in our DFT code, 7 runs (2 to 18 atoms): 3 to 48 s each on 8 vCPUs (AMD EPYC, Intel Xeon).", "CCSD(T) of a molecule or a capped cluster in a triple-zeta basis, with MP2 in a quadruple-zeta one, in our DFT code, 5 runs (14 to 18 atoms): 47 to 207 s each on 16 vCPUs (AMD EPYC, Intel Xeon).", "CCSD(T) of a molecule or a capped cluster in a triple-zeta basis, with MP2 in a quadruple-zeta one, in our DFT code, 2 runs (2 to 4 atoms): 3 to 10 s each on 8 vCPUs (AMD EPYC, Intel Xeon)."]}